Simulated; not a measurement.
{"compound": "Mo(C11H19N2)2(NtBu)2", "formula": "C30H56MoN6", "g_per_mol": 596.8, "ligands_with_charges_guessed_from_their_bond_lengths": {"C11H19N2": "CC(C)(C)c1cc(C(C)(C)C)[n-]n1, bound by 2 N", "NtBu": "CC(C)(C)[N-2], bound by 1 N"}, "crystal": "The start is a measured structure (at 295 K, El-Kadri et al., 2006, doi:10.1039/b515378f; COD 7006911). As it's used here, it's in P2_1/c and is made of molecules, with 4 C30H56MoN6 in a primitive cell.", "method": "Plane-wave PAW DFT in VASP 6.6.1, at 520 eV, without spin–orbit coupling. rev-vdW-DF2 relaxed the crystal, with its cell and in its starting symmetry unless a mode at Γ proved clearly unstable, and the free molecule. r²SCAN-D4, r²SCAN+rVV10 and, in all but the dearest crystals, PBE0-D4 are single points on those structures. The compound is taken to stay this crystal and to evaporate whole: melting, other crystal forms, the loss of a ligand and decomposition weren't calculated, so a value doesn't show that it can be sublimed. Each molecule is in a cube that keeps it over 9 Å from its images, with a dipole correction. The crystal's k-mesh is 2×1×1 for its energies, in a primitive cell of 10.8×17.9×18.7 Å, and repeats over at least 10.5 Å for its relaxation. PBE0's exact exchange is cut off at 7 Å in both phases. No larger or smaller molecule was tried in the vapour. Its vibrations weren't calculated, so it has no vapour pressure, and the crystal's stability is untested.", "known_errors": ["In a check against measurements, rev-vdW-DF2 met our marks for enthalpies and temperatures, but missed our mark for changes between like compounds. They're mostly halides, carbonyls, cyclopentadienyls and β-diketonates, with no amide or alkoxide. Some vibrations, single points and gases' shapes were redone after its first scores.", "On 69 measured crystals the enthalpy's mean error was 13% in rev-vdW-DF2, 13% in r²SCAN-D4, 19% in r²SCAN+rVV10 and 11% in PBE0-D4, with biases of +8%, +3%, +17% and +3%. Part of that is the measurements', as two of one compound differ by 13% on average, in the 39 that have several. In rev-vdW-DF2 the change between 92 like pairs was off by 14 kJ/mol (81% of its mean size), with the right sign in 40 of the 53 changes of 10 kJ/mol or more.", "On 29, the kelvins at which a measured pressure is reached were off by 8%, 12%, 8% and 12%, in that order of methods, and the pressures by a mean 1.0, 1.6, 1.0 and 1.7 powers of ten. For the 16 metal-organics, hypothetical packings included, log10 of the calculated pressure over the measured one averaged +1.2, +1.9, +0.1 and +2.4, and 9 M(acac)3's entropies of sublimation were 12 to 20% too high, which r²SCAN+rVV10's high enthalpies offset.", "Hypothetical packings were off by 24% in 25 enthalpies and 15% in 6 temperatures, in rev-vdW-DF2. The worst temperature, ZrBr4's, was off by -44%.", "A second DFT program, our DFT code, repeated 44 early crystals' static energies on the same structures. It differed by a mean 1.5% in r²SCAN+rVV10, but was always lower in rev-vdW-DF2: by 4 to 7% for compounds with carbon, and by up to 18% for halides.", "In small crystals, 680 eV (six tested) or finer grids (five) moved the static energies by 0.6% at most. Another 3 Å on the least vacuum and the mesh's least repeat (eleven) moved them by up to 0.3%, or 2% in SbI3. A larger cell for the vibrations moved six crystals' entropies by up to 1.6%, and their lowest optical modes by up to 7%, but in 39 whose first cell had forces of over 0.04 eV/Å it moved the entropy by up to 6%, and in 17 of those a low mode by 10 to 58%. ", "For a random 30 early molecules of over 35 atoms, a longer search of the gas's shapes, from another seed, gained at most 0.6 kJ/mol (0.3% of the static energy). "], "spin": {"net_unpaired_electrons": "0", "about": "No other spin of the crystal's own molecule was calculated."}, "sublimation": [{"change": "Mo(C11H19N2)2(NtBu)2, crystal → Mo(C11H19N2)2(NtBu)2, gas", "static_energy_kJ_per_mol": {"rev-vdW-DF2": 152.7, "r²SCAN-D4": 130.0, "r²SCAN+rVV10": 154.0, "PBE0-D4": 124.8, "range": "29.2 kJ/mol, 21% of their mean size"}, "enthalpy_at_298_K_kJ_per_mol_guessed_as_2RT_less": {"rev-vdW-DF2": 147.7, "r²SCAN-D4": 125.0, "r²SCAN+rVV10": 149.1, "PBE0-D4": 119.8, "range": "29.3 kJ/mol, 22% of their mean size"}}], "parts_of_the_first_static_energy_kJ_per_mol": {"parting_the_rigid_molecules_in_rev-vdW-DF2": 158.1, "their_relaxing_in_the_gas_in_rev-vdW-DF2": -5.4, "the_D4_term_of_r²SCAN-D4": 102.2, "the_D4_term_of_PBE0-D4": 154.6}, "in_rev-vdW-DF2": {"mean_bonds_Å": {"measured": {"Mo–N": 2.032}, "relaxed_crystal": {"Mo–N": 2.047}, "gas": {"Mo–N": 2.048}}, "crystal": {"density_g_per_cm3": 1.175, "short_contacts_between_molecules_Å": {"H···H": 2.19, "C···H": 2.79, "C···C": 3.52}, "space_group": "P2_1/c", "hall_symbol": "-P 2ybc", "cell_Å_and_degrees": [17.926, 10.833, 18.712, 90.0, 111.874, 90.0], "fractional_sites": "Mo 0.8084 0.9117 0.7707; N 0.9099 0.8940 0.7829; N 0.7962 0.0535 0.8095; N 0.7492 0.9226 0.6530; N 0.7541 0.7967 0.6579; N 0.7829 0.7893 0.8423; N 0.7050 0.8135 0.7955; C 0.6539 0.8493 0.5482; C 0.7070 0.6536 0.8721; C 0.6880 0.9576 0.5875; C 0.6963 0.7501 0.5952; C 0.7861 0.6925 0.8894; C 0.6580 0.7316 0.8121; C 0.0109 0.0532 0.8427; C 0.0490 0.8286 0.8463; C 0.0006 0.9440 0.7204; C 0.8535 0.1575 0.9322; C 0.7049 0.1665 0.8536; C 0.8018 0.2778 0.8072; C 0.7413 0.1708 0.5871; C 0.6189 0.1347 0.6199; C 0.6106 0.1071 0.4846; C 0.7270 0.5729 0.5260; C 0.5963 0.5791 0.5459; C 0.7253 0.5436 0.6589; C 0.8472 0.5413 0.9949; C 0.9128 0.5886 0.8999; C 0.9133 0.7458 0.9987; C 0.5444 0.8117 0.6978; C 0.5307 0.7925 0.8259; C 0.5364 0.6017 0.7517; C 0.9920 0.9303 0.7989; C 0.7895 0.1634 0.8500; C 0.6652 0.0915 0.5695; C 0.6862 0.6124 0.5820; C 0.8645 0.6422 0.9456; C 0.5678 0.7342 0.7716; H 0.6045 0.8431 0.4927; H 0.6873 0.5799 0.9003; H 0.9665 0.1238 0.8116; H 0.0712 0.0864 0.8488; H 0.0091 0.0421 0.9005; H 0.0415 0.8147 0.9015; H 0.1120 0.8549 0.8584; H 0.0365 0.7407 0.8145; H 0.9852 0.8567 0.6880; H 0.0628 0.9697 0.7291; H 0.9599 0.0163 0.6859; H 0.8444 0.0747 0.9622; H 0.8491 0.2397 0.9652; H 0.9142 0.1540 0.9307; H 0.6586 0.1770 0.7954; H 0.6998 0.2449 0.8891; H 0.6931 0.0802 0.8787; H 0.8631 0.2799 0.8067; H 0.7922 0.3622 0.8355; H 0.7585 0.2783 0.7473; H 0.7818 0.1622 0.6478; H 0.7246 0.2688 0.5752; H 0.7749 0.1428 0.5510; H 0.5631 0.0811 0.6067; H 0.6028 0.2332 0.6093; H 0.6555 0.1221 0.6814; H 0.6411 0.0783 0.4459; H 0.5935 0.2050 0.4727; H 0.5546 0.0534 0.4699; H 0.7922 0.5904 0.5516; H 0.7026 0.6242 0.4713; H 0.7178 0.4733 0.5133; H 0.5645 0.6049 0.5841; H 0.5893 0.4787 0.5356; H 0.5665 0.6256 0.4901; H 0.6987 0.5718 0.7008; H 0.7903 0.5630 0.6850; H 0.7169 0.4433 0.6496; H 0.9039 0.5029 0.0359; H 0.8128 0.5782 0.0282; H 0.8125 0.4649 0.9586; H 0.9249 0.6599 0.8637; H 0.8794 0.5132 0.8621; H 0.9707 0.5516 0.9396; H 0.9255 0.8217 0.9653; H 0.9713 0.7091 0.0386; H 0.8806 0.7837 0.0333; H 0.5661 0.9073 0.7108; H 0.5703 0.7737 0.6576; H 0.4784 0.8134 0.6690; H 0.5438 0.7361 0.8781; H 0.5549 0.8859 0.8435; H 0.4648 0.7997 0.7969; H 0.5629 0.5571 0.7137; H 0.5512 0.5445 0.8039; H 0.4705 0.6016 0.7220"}, "gas": {"Mo(C11H19N2)2(NtBu)2": {"search": "The learned potential OrbMol-v2 relaxed 40 shaken starts, with any groups turned, and no other isomer tried. DFT relaxed the shape that it has in the crystal's start, and the potential's lowest. The first ended lower, by 0.9 kJ/mol.", "ligand_atoms_at_bonding_distance": "Mo has 6 N", "dipole_D": 1.37, "structure_Å": "Mo 0.127 -0.651 0.560; N 1.015 -2.163 0.435; N -0.732 -0.650 2.080; N 1.589 0.795 0.669; N 1.465 0.678 -0.685; N -1.397 -0.693 -0.809; N -1.566 0.645 -0.577; C 2.632 2.526 -0.229; C -2.745 0.053 -2.393; C 2.285 1.916 0.982; C 2.078 1.723 -1.255; C -2.092 -1.083 -1.911; C -2.372 1.118 -1.532; C 0.669 -3.952 2.082; C 1.607 -4.424 -0.212; C 2.964 -3.111 1.459; C -2.424 -1.912 3.253; C -2.419 0.608 3.271; C -0.619 -0.666 4.511; C 3.004 1.130 3.236; C 1.181 2.851 2.991; C 3.563 3.456 2.472; C 3.581 1.583 -3.225; C 1.783 3.338 -3.127; C 1.166 0.920 -3.436; C -3.086 -2.691 -3.537; C -0.635 -2.774 -3.001; C -2.334 -3.480 -1.277; C -1.903 3.397 -0.621; C -4.260 2.675 -1.106; C -2.667 3.111 -2.999; C 1.543 -3.410 0.943; C -1.535 -0.654 3.275; C 2.516 2.336 2.412; C 2.144 1.888 -2.754; C -2.042 -2.500 -2.429; C -2.791 2.570 -1.564; H 3.212 3.436 -0.352; H -3.404 0.103 -3.254; H 0.609 -3.218 2.899; H 1.091 -4.889 2.480; H -0.352 -4.154 1.722; H 0.599 -4.639 -0.597; H 2.055 -5.368 0.137; H 2.217 -4.027 -1.037; H 3.583 -2.688 0.654; H 3.437 -4.036 1.824; H 2.925 -2.383 2.284; H -3.041 -1.922 2.342; H -3.090 -1.917 4.130; H -1.811 -2.823 3.269; H -1.798 1.516 3.281; H -3.074 0.620 4.157; H -3.042 0.629 2.365; H 0.023 -1.560 4.511; H -1.227 -0.673 5.430; H 0.025 0.226 4.526; H 2.269 0.311 3.211; H 3.160 1.425 4.286; H 3.956 0.744 2.838; H 0.821 3.724 2.424; H 1.307 3.147 4.046; H 0.410 2.069 2.935; H 4.525 3.125 2.049; H 3.733 3.756 3.518; H 3.230 4.347 1.916; H 3.863 0.550 -2.966; H 4.306 2.264 -2.753; H 3.659 1.701 -4.319; H 0.765 3.589 -2.793; H 1.832 3.472 -4.220; H 2.479 4.057 -2.666; H 0.131 1.091 -3.098; H 1.421 -0.126 -3.207; H 1.204 1.058 -4.528; H -3.052 -3.727 -3.908; H -4.103 -2.492 -3.166; H -2.891 -2.021 -4.389; H 0.140 -2.619 -2.235; H -0.423 -2.097 -3.845; H -0.565 -3.813 -3.364; H -1.603 -3.362 -0.463; H -2.287 -4.520 -1.640; H -3.339 -3.304 -0.860; H -1.996 3.046 0.418; H -0.841 3.318 -0.902; H -2.200 4.457 -0.662; H -4.923 2.091 -1.763; H -4.374 2.293 -0.079; H -4.595 3.726 -1.124; H -1.629 3.038 -3.361; H -3.309 2.551 -3.697; H -2.971 4.170 -3.034"}}}, "run_times": ["r²SCAN single point on a molecule, to choose its spin, in VASP (93 atoms): 113 s on 32 vCPUs (AMD EPYC).", "rev-vdW-DF2 relaxation of a crystal and its cell in VASP (372 atoms): 4,808 s on 32 vCPUs (Intel Xeon).", "single points on a crystal, up to r²SCAN+rVV10, in VASP (372 atoms): 1,995 s on 32 vCPUs (AMD EPYC).", "single points on a crystal, up to PBE0, in VASP (372 atoms): 9,894 s on 32 vCPUs (AMD EPYC).", "rev-vdW-DF2 single point on a molecule in its crystal's shape, in VASP (93 atoms): 260 s on 32 vCPUs (AMD EPYC).", "a search of a molecule's shapes, with the learned potential OrbMol-v2 (93 atoms): 688 s on 8 vCPUs (AMD EPYC).", "rev-vdW-DF2 relaxation of a molecule in VASP, 2 runs (93 atoms): 2,255 to 3,117 s each on 32 vCPUs (AMD EPYC, Intel Xeon).", "single points on a molecule, up to r²SCAN+rVV10, in VASP (93 atoms): 692 s on 32 vCPUs (Intel Xeon).", "single points on a molecule, up to PBE0, in VASP (93 atoms): 2,222 s on 32 vCPUs (AMD EPYC)."]}